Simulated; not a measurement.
{"series": "on hydroxylated monoclinic HfO₂(-111), with 2.3 terminal OH and 2.3 bridging OH per nm²: first AlL₃ binds at O–H and loses L as HL; and in this step the grafted group loses L as HL to another O–H", "what_changes": "the ligand L", "about": "These values are gathered from the members' own records, and the series may have further members that aren't given here. A pair of members is compared in the methods that have both. The methods disagree on it if two put it in opposite orders, each by more than any stated margin, and it's otherwise too close to tell if one is within that margin. Signs are counted likewise. A percentage is null where the mean size is within the margin. Agreement between methods doesn't show that they're right.", "quantities": [{"quantity": "the barrier from the lowest earlier minimum on the surface to the saddle, in eV", "methods_and_checks": ["Plane-wave PAW DFT on slabs in VASP 6.6.1, with no zero-point terms. A learned potential proposed the structures, r²SCAN+rVV10 converged them, and any other method is a single point on those. This sort of step missed our check against measurements. Against 4 measured apparent activation energies, of silanes with silica's OH and of water with Al–CH₃, with zero-point terms added, r²SCAN+rVV10 was off by 0.27 eV on average (31% of their mean size), and too low in 2. On the same structures the error was 0.26 eV (30%) in HSE06-D3(BJ), 0.28 eV (33%) in rev-vdW-DF2, 0.48 eV (56%) in RPBE. Of 5 differences over 0.3 eV between those cases, r²SCAN+rVV10 had the right sign in 3, and was off by 0.45 eV (55%) on average. One reference was measured in supercritical CO₂, and one is our slope through two measured rates. No barrier of a metal precursor, or on a nitride, was checked. As a rough test of energies, one molecule's ligand exchanges in r²SCAN+rVV10 released this share of a whole cycle's measured heat, which includes the film's condensation: 72% for Al₂O₃. These checks, and any counts of repeated searches, are from calculations in our DFT code, another code. On our DFT code's structures for 81 cases, VASP's barriers and energies differed from that code's by a mean 0.016 eV in r²SCAN+rVV10 (1.4% of their mean size), by 0.009 eV or less in HSE06-D3(BJ) and RPBE (under 1%), and by 0.031 eV in rev-vdW-DF2 (3%). In the 38 quickest of 64 cases that were repeated whole, r²SCAN+rVV10's values differed by a median 0.013 eV (1%). But three of those searches ended with another path or site, and had values up to fourfold, or 1.5 eV, apart. RPBE has no dispersion term, so can put a state that dispersion binds, as it does a large adsorbed molecule, far too high. The methods' agreement is therefore also counted without it."], "members": [{"member": "Cl", "note": "Its own record lists a doubt. Its saddle is very loose, or another motion's.", "r²SCAN+rVV10": 1.9, "HSE06-D3(BJ)": 1.89, "rev-vdW-DF2": 1.78, "RPBE": 1.71}, {"member": "Me", "r²SCAN+rVV10": 1.31, "HSE06-D3(BJ)": 1.36, "rev-vdW-DF2": 1.23, "RPBE": 1.2}], "agreement": {"margin": 0.03, "all methods but RPBE": {"on_each_member's_sign": {"agree": 2, "disagree": 0}, "on_each_pair's_order": {"agree": 1, "disagree": 0}}, "all methods": {"on_each_member's_sign": {"agree": 2, "disagree": 0}, "on_each_pair's_order": {"agree": 1, "disagree": 0}}, "HSE06-D3(BJ) against r²SCAN+rVV10": {"on_each_member's_sign": {"agree": 2, "disagree": 0}, "on_each_pair's_order": {"agree": 1, "disagree": 0}, "mean_difference": 0.02, "mean_absolute_difference_as_percent_of_the_mean_size": 1.9, "mean_absolute_difference_in_changes_between_members_as_percent_of_their_mean_size": 10.2}, "rev-vdW-DF2 against r²SCAN+rVV10": {"on_each_member's_sign": {"agree": 2, "disagree": 0}, "on_each_pair's_order": {"agree": 1, "disagree": 0}, "mean_difference": -0.1, "mean_absolute_difference_as_percent_of_the_mean_size": 6.2, "mean_absolute_difference_in_changes_between_members_as_percent_of_their_mean_size": 6.8}, "RPBE against r²SCAN+rVV10": {"on_each_member's_sign": {"agree": 2, "disagree": 0}, "on_each_pair's_order": {"agree": 1, "disagree": 0}, "mean_difference": -0.15, "mean_absolute_difference_as_percent_of_the_mean_size": 9.3, "mean_absolute_difference_in_changes_between_members_as_percent_of_their_mean_size": 13.6}}}, {"quantity": "the largest rise on the whole way from the reactants to the products, any desorption included, in eV", "methods_and_checks": ["Plane-wave PAW DFT on slabs in VASP 6.6.1, with no zero-point terms. A learned potential proposed the structures, r²SCAN+rVV10 converged them, and any other method is a single point on those. This sort of step missed our check against measurements. Against 4 measured apparent activation energies, of silanes with silica's OH and of water with Al–CH₃, with zero-point terms added, r²SCAN+rVV10 was off by 0.27 eV on average (31% of their mean size), and too low in 2. On the same structures the error was 0.26 eV (30%) in HSE06-D3(BJ), 0.28 eV (33%) in rev-vdW-DF2, 0.48 eV (56%) in RPBE. Of 5 differences over 0.3 eV between those cases, r²SCAN+rVV10 had the right sign in 3, and was off by 0.45 eV (55%) on average. One reference was measured in supercritical CO₂, and one is our slope through two measured rates. No barrier of a metal precursor, or on a nitride, was checked. As a rough test of energies, one molecule's ligand exchanges in r²SCAN+rVV10 released this share of a whole cycle's measured heat, which includes the film's condensation: 72% for Al₂O₃. These checks, and any counts of repeated searches, are from calculations in our DFT code, another code. On our DFT code's structures for 81 cases, VASP's barriers and energies differed from that code's by a mean 0.016 eV in r²SCAN+rVV10 (1.4% of their mean size), by 0.009 eV or less in HSE06-D3(BJ) and RPBE (under 1%), and by 0.031 eV in rev-vdW-DF2 (3%). In the 38 quickest of 64 cases that were repeated whole, r²SCAN+rVV10's values differed by a median 0.013 eV (1%). But three of those searches ended with another path or site, and had values up to fourfold, or 1.5 eV, apart. RPBE has no dispersion term, so can put a state that dispersion binds, as it does a large adsorbed molecule, far too high. The methods' agreement is therefore also counted without it."], "members": [{"member": "Cl", "note": "Its own record lists a doubt.", "r²SCAN+rVV10": 2.34, "HSE06-D3(BJ)": 2.32, "rev-vdW-DF2": 2.14, "RPBE": 1.71}, {"member": "Me", "r²SCAN+rVV10": 1.31, "HSE06-D3(BJ)": 1.36, "rev-vdW-DF2": 1.23, "RPBE": 1.2}], "agreement": {"margin": 0.03, "all methods but RPBE": {"on_each_member's_sign": {"agree": 2, "disagree": 0}, "on_each_pair's_order": {"agree": 1, "disagree": 0}}, "all methods": {"on_each_member's_sign": {"agree": 2, "disagree": 0}, "on_each_pair's_order": {"agree": 1, "disagree": 0}}, "HSE06-D3(BJ) against r²SCAN+rVV10": {"on_each_member's_sign": {"agree": 2, "disagree": 0}, "on_each_pair's_order": {"agree": 1, "disagree": 0}, "mean_difference": 0.015, "mean_absolute_difference_as_percent_of_the_mean_size": 1.9, "mean_absolute_difference_in_changes_between_members_as_percent_of_their_mean_size": 6.8}, "rev-vdW-DF2 against r²SCAN+rVV10": {"on_each_member's_sign": {"agree": 2, "disagree": 0}, "on_each_pair's_order": {"agree": 1, "disagree": 0}, "mean_difference": -0.14, "mean_absolute_difference_as_percent_of_the_mean_size": 7.7, "mean_absolute_difference_in_changes_between_members_as_percent_of_their_mean_size": 11.7}, "RPBE against r²SCAN+rVV10": {"on_each_member's_sign": {"agree": 2, "disagree": 0}, "on_each_pair's_order": {"agree": 1, "disagree": 0}, "mean_difference": -0.37, "mean_absolute_difference_as_percent_of_the_mean_size": 20.3, "mean_absolute_difference_in_changes_between_members_as_percent_of_their_mean_size": 50.5}}}, {"quantity": "the reaction energy, in eV", "methods_and_checks": ["Plane-wave PAW DFT on slabs in VASP 6.6.1, with no zero-point terms. A learned potential proposed the structures, r²SCAN+rVV10 converged them, and any other method is a single point on those. This sort of step missed our check against measurements. Against 4 measured apparent activation energies, of silanes with silica's OH and of water with Al–CH₃, with zero-point terms added, r²SCAN+rVV10 was off by 0.27 eV on average (31% of their mean size), and too low in 2. On the same structures the error was 0.26 eV (30%) in HSE06-D3(BJ), 0.28 eV (33%) in rev-vdW-DF2, 0.48 eV (56%) in RPBE. Of 5 differences over 0.3 eV between those cases, r²SCAN+rVV10 had the right sign in 3, and was off by 0.45 eV (55%) on average. One reference was measured in supercritical CO₂, and one is our slope through two measured rates. No barrier of a metal precursor, or on a nitride, was checked. As a rough test of energies, one molecule's ligand exchanges in r²SCAN+rVV10 released this share of a whole cycle's measured heat, which includes the film's condensation: 72% for Al₂O₃. These checks, and any counts of repeated searches, are from calculations in our DFT code, another code. On our DFT code's structures for 81 cases, VASP's barriers and energies differed from that code's by a mean 0.016 eV in r²SCAN+rVV10 (1.4% of their mean size), by 0.009 eV or less in HSE06-D3(BJ) and RPBE (under 1%), and by 0.031 eV in rev-vdW-DF2 (3%). In the 38 quickest of 64 cases that were repeated whole, r²SCAN+rVV10's values differed by a median 0.013 eV (1%). But three of those searches ended with another path or site, and had values up to fourfold, or 1.5 eV, apart. RPBE has no dispersion term, so can put a state that dispersion binds, as it does a large adsorbed molecule, far too high. The methods' agreement is therefore also counted without it."], "members": [{"member": "Cl", "note": "Its own record lists a doubt.", "r²SCAN+rVV10": 2.34, "HSE06-D3(BJ)": 2.32, "rev-vdW-DF2": 2.14, "RPBE": 1.61}, {"member": "Me", "r²SCAN+rVV10": 0.12, "HSE06-D3(BJ)": 0.14, "rev-vdW-DF2": 0.0, "RPBE": -0.51}], "agreement": {"margin": 0.03, "all methods but RPBE": {"on_each_member's_sign": {"agree": 1, "disagree": 0, "too_close_to_tell": 1}, "on_each_pair's_order": {"agree": 1, "disagree": 0}}, "all methods": {"on_each_member's_sign": {"agree": 1, "disagree": 1}, "on_each_pair's_order": {"agree": 1, "disagree": 0}}, "HSE06-D3(BJ) against r²SCAN+rVV10": {"on_each_member's_sign": {"agree": 2, "disagree": 0}, "on_each_pair's_order": {"agree": 1, "disagree": 0}, "mean_difference": 0.0, "mean_absolute_difference_as_percent_of_the_mean_size": 1.6, "mean_absolute_difference_in_changes_between_members_as_percent_of_their_mean_size": 1.8}, "rev-vdW-DF2 against r²SCAN+rVV10": {"on_each_member's_sign": {"agree": 1, "disagree": 0, "too_close_to_tell": 1}, "on_each_pair's_order": {"agree": 1, "disagree": 0}, "mean_difference": -0.16, "mean_absolute_difference_as_percent_of_the_mean_size": 13.0, "mean_absolute_difference_in_changes_between_members_as_percent_of_their_mean_size": 3.6}, "RPBE against r²SCAN+rVV10": {"on_each_member's_sign": {"agree": 1, "disagree": 1}, "on_each_pair's_order": {"agree": 1, "disagree": 0}, "mean_difference": -0.68, "mean_absolute_difference_as_percent_of_the_mean_size": 55.3, "mean_absolute_difference_in_changes_between_members_as_percent_of_their_mean_size": 4.5}}}]}